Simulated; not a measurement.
{"series": "Si on Hf's site in different crystals", "what_changes": "the host, in order of its band gap", "about": "These values are gathered from the members' own records, and the series may have further members that aren't given here. A pair of members is compared in the methods that have both. The methods disagree on it if two put it in opposite orders, each by more than any stated margin, and it's otherwise too close to tell if one is within that margin. Signs are counted likewise. A percentage is null where the mean size is within the margin. Agreement between methods doesn't show that they're right.", "quantities": [{"quantity": "the donor level, at which it stops being positive, in eV below the conduction-band bottom", "methods_and_checks": ["Each member is one guest atom in a supercell at one k-point, corrected for the cell's size, and usually by a larger cell in r²SCAN, which in narrow gaps has four. With VASP its structures were searched for in PBEsol and relaxed in r²SCAN, with rVV10 where that is named. The hybrids HSE06 and DD-RSH-CAM, in our DFT code, start mainly from those and from each other's, and r²SCAN's levels are set against HSE06's band edges, so the three aren't independent. Spin–orbit coupling is left out. Where an element has several sites, members may be on different ones. A value that isn't settled is left out, and the members' own records have further doubts. On 104 measured levels r²SCAN was 14% of the gap off on average, which passed our mark. It missed on 3d metals on a site and in Ge. On 105 measured levels HSE06 was 13% of the gap off on average, which passed our mark. It missed on 3d metals on a site, on interstitials and in Ge. On 98 measured levels DD-RSH-CAM was 16% of the gap off on average, which passed our mark. It missed on 3d metals on a site, on interstitials, in Ge, on single acceptors, on interstitial hydrogen and on 3d metals. The tests of the method as it's run here weren't blind: the calculation, and our rules for which values count, were refined after results on those cases had been seen, though nothing was fitted to them. In earlier blind tests against measurement, all three passed our mark on hydrogen and missed it on single donors, and r²SCAN passed it on 3d metals and missed it on single acceptors. A level in the gap is never negative, so the tally of signs says nothing here."], "members": [{"member": "HfS2 (P-3m1)", "note": "It is (+2/0) in r²SCAN+rVV10. It isn't settled in HSE06 and DD-RSH-CAM.", "r²SCAN+rVV10": 1.77}, {"member": "HfZrO4 (Cmmm)", "note": "It rests on a trapped carrier's orbital in r²SCAN. It isn't settled in HSE06 and DD-RSH-CAM. It was also given starting structures that our other runs suggested, which other members may have lacked.", "r²SCAN": 4.4}, {"member": "HfZrO4 (P-1)", "note": "It is (+2/0) in each method.", "r²SCAN": 4.4, "HSE06": 4.24, "DD-RSH-CAM": 4.55}, {"member": "HfZrO4 (P2_1)", "note": "None is counted, though there may be one, in r²SCAN. It isn't settled in HSE06 and DD-RSH-CAM."}, {"member": "HfO2 (P2_1/c)", "note": "It is (+2/0) in HSE06 and DD-RSH-CAM. It rests on a trapped carrier's orbital in r²SCAN.", "r²SCAN": 4.73, "HSE06": 4.58, "DD-RSH-CAM": 4.91}, {"member": "HfO2 (Pca2_1)", "note": "None is counted, though there may be one, in r²SCAN. It isn't settled in HSE06 and DD-RSH-CAM."}], "agreement": {"margin": 0.05, "all methods": {"on_each_member's_sign": {"agree": 2, "disagree": 0}, "on_each_pair's_order": {"agree": 1, "disagree": 0}}, "HSE06 against r²SCAN": {"on_each_member's_sign": {"agree": 2, "disagree": 0}, "on_each_pair's_order": {"agree": 1, "disagree": 0}, "mean_difference": -0.155, "mean_absolute_difference_as_percent_of_the_mean_size": 3.4, "mean_absolute_difference_in_changes_between_members_as_percent_of_their_mean_size": 3.0}, "DD-RSH-CAM against r²SCAN": {"on_each_member's_sign": {"agree": 2, "disagree": 0}, "on_each_pair's_order": {"agree": 1, "disagree": 0}, "mean_difference": 0.165, "mean_absolute_difference_as_percent_of_the_mean_size": 3.6, "mean_absolute_difference_in_changes_between_members_as_percent_of_their_mean_size": 9.1}}}, {"quantity": "the acceptor level, at which it turns negative, in eV above the valence-band top", "methods_and_checks": ["Each member is one guest atom in a supercell at one k-point, corrected for the cell's size, and usually by a larger cell in r²SCAN, which in narrow gaps has four. With VASP its structures were searched for in PBEsol and relaxed in r²SCAN, with rVV10 where that is named. The hybrids HSE06 and DD-RSH-CAM, in our DFT code, start mainly from those and from each other's, and r²SCAN's levels are set against HSE06's band edges, so the three aren't independent. Spin–orbit coupling is left out. Where an element has several sites, members may be on different ones. A value that isn't settled is left out, and the members' own records have further doubts. On 104 measured levels r²SCAN was 14% of the gap off on average, which passed our mark. It missed on 3d metals on a site and in Ge. On 105 measured levels HSE06 was 13% of the gap off on average, which passed our mark. It missed on 3d metals on a site, on interstitials and in Ge. On 98 measured levels DD-RSH-CAM was 16% of the gap off on average, which passed our mark. It missed on 3d metals on a site, on interstitials, in Ge, on single acceptors, on interstitial hydrogen and on 3d metals. The tests of the method as it's run here weren't blind: the calculation, and our rules for which values count, were refined after results on those cases had been seen, though nothing was fitted to them. In earlier blind tests against measurement, all three passed our mark on hydrogen and missed it on single donors, and r²SCAN passed it on 3d metals and missed it on single acceptors. A level in the gap is never negative, so the tally of signs says nothing here."], "members": [{"member": "HfS2 (P-3m1)", "note": "It isn't settled in HSE06 and DD-RSH-CAM.", "r²SCAN+rVV10": 1.56}, {"member": "HfZrO4 (Cmmm)", "note": "It is (0/−2) in HSE06 and DD-RSH-CAM. It isn't settled in r²SCAN. It was also given starting structures that our other runs suggested, which other members may have lacked.", "HSE06": 4.98, "DD-RSH-CAM": 5.62}, {"member": "HfZrO4 (P-1)", "r²SCAN": 4.59, "HSE06": 4.76, "DD-RSH-CAM": 5.44}, {"member": "HfZrO4 (P2_1)", "r²SCAN": 4.77, "HSE06": 4.92, "DD-RSH-CAM": 5.52}, {"member": "HfO2 (P2_1/c)", "r²SCAN": 4.47, "HSE06": 4.71, "DD-RSH-CAM": 5.42}, {"member": "HfO2 (Pca2_1)", "r²SCAN": 4.76, "HSE06": 4.97, "DD-RSH-CAM": 5.58}], "agreement": {"margin": 0.05, "all methods": {"on_each_member's_sign": {"agree": 5, "disagree": 0}, "on_each_pair's_order": {"agree": 7, "disagree": 0, "too_close_to_tell": 3}}, "DD-RSH-CAM against HSE06": {"on_each_member's_sign": {"agree": 5, "disagree": 0}, "on_each_pair's_order": {"agree": 7, "disagree": 0, "too_close_to_tell": 3}, "mean_difference": 0.648, "mean_absolute_difference_as_percent_of_the_mean_size": 13.3, "mean_absolute_difference_in_changes_between_members_as_percent_of_their_mean_size": 38.7}, "r²SCAN against HSE06": {"on_each_member's_sign": {"agree": 4, "disagree": 0}, "on_each_pair's_order": {"agree": 4, "disagree": 0, "too_close_to_tell": 2}, "mean_difference": -0.193, "mean_absolute_difference_as_percent_of_the_mean_size": 4.0, "mean_absolute_difference_in_changes_between_members_as_percent_of_their_mean_size": 33.0}}}, {"quantity": "formation energy from the elements at 0 K, with the Fermi level in mid-gap, in eV", "methods_and_checks": ["The guest comes from its element at 0 K, and any atom that it replaces returns to its own, so no compound limits their chemical potentials. The Fermi level is in the middle of HSE06's gap, and each method has its own lowest charge there. The elements have r²SCAN's structures and magnetic orders in each method, but for weak moments and moves worth under 0.05 eV, and any change that r²SCAN found in a larger supercell is added in each. Unless it's noted otherwise, the r²SCAN and rev-vdW-DF2 values are VASP's, shifted by our DFT code's difference from it on single points in r²SCAN. The HSE06 value comes from the same code and supercells as its levels, with no dispersion forces. The rev-vdW-DF2 value comes from single points in VASP on r²SCAN's structures and spins, at each charge within 0.5 eV of the lowest in r²SCAN. HSE06's and rev-vdW-DF2's formation energies haven't been checked against measurements."], "members": [{"member": "HfS2 (P-3m1)", "r²SCAN+rVV10": 4.38, "rev-vdW-DF2": 3.93}, {"member": "HfZrO4 (Cmmm)", "note": "HSE06's value rests on elemental Hf, and a hybrid is poorly suited to a metal with partly filled d bands. The shift of VASP's values is 0.33 eV downwards. It was also given starting structures that our other runs suggested, which other members may have lacked.", "r²SCAN": 4.5, "HSE06": 4.52, "rev-vdW-DF2": 3.94}, {"member": "HfZrO4 (P-1)", "note": "HSE06's value rests on elemental Hf, and a hybrid is poorly suited to a metal with partly filled d bands. The shift of VASP's values is 0.27 eV downwards.", "r²SCAN": 4.8, "HSE06": 4.69, "rev-vdW-DF2": 4.56}, {"member": "HfZrO4 (P2_1)", "note": "HSE06's value rests on elemental Hf, and a hybrid is poorly suited to a metal with partly filled d bands. The shift of VASP's values is 0.26 eV downwards.", "r²SCAN": 4.78, "HSE06": 4.67, "rev-vdW-DF2": 4.47}, {"member": "HfO2 (P2_1/c)", "note": "HSE06's value rests on elemental Hf, and a hybrid is poorly suited to a metal with partly filled d bands. The shift of VASP's values is 0.29 eV downwards.", "r²SCAN": 4.89, "HSE06": 4.76, "rev-vdW-DF2": 4.68}, {"member": "HfO2 (Pca2_1)", "note": "HSE06's value rests on elemental Hf, and a hybrid is poorly suited to a metal with partly filled d bands. The shift of VASP's values is 0.23 eV downwards.", "r²SCAN": 4.85, "HSE06": 4.71, "rev-vdW-DF2": 4.58}, {"member": "HfO2 (P4_2/nmc)", "note": "HSE06's value rests on elemental Hf, and a hybrid is poorly suited to a metal with partly filled d bands. The shift of VASP's values is 0.36 eV downwards.", "r²SCAN": 3.42, "HSE06": 3.36, "rev-vdW-DF2": 3.18}], "agreement": {"margin": 0.1, "all methods": {"on_each_member's_sign": {"agree": 7, "disagree": 0}, "on_each_pair's_order": {"agree": 9, "disagree": 0, "too_close_to_tell": 6}}, "r²SCAN against rev-vdW-DF2": {"on_each_member's_sign": {"agree": 6, "disagree": 0}, "on_each_pair's_order": {"agree": 10, "disagree": 0, "too_close_to_tell": 5}, "mean_difference": 0.305, "mean_absolute_difference_as_percent_of_the_mean_size": 7.2, "mean_absolute_difference_in_changes_between_members_as_percent_of_their_mean_size": 20.9}, "HSE06 against rev-vdW-DF2": {"on_each_member's_sign": {"agree": 6, "disagree": 0}, "on_each_pair's_order": {"agree": 9, "disagree": 0, "too_close_to_tell": 6}, "mean_difference": 0.217, "mean_absolute_difference_as_percent_of_the_mean_size": 5.1, "mean_absolute_difference_in_changes_between_members_as_percent_of_their_mean_size": 29.0}}}]}